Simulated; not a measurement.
{"step": "C• + H₂ → C–H + H", "site": "a dangling bond on C, backed by three Si (a C adatom over a second-layer C)", "place": "0.5 Å into the amorphous SiO₂ from interface 1, the Si face, (0001), of 4H-SiC under nitrided SiO₂", "stack": "nitrided SiO₂ on the polar faces of 4H-SiC", "series": ["the step X• + H₂ → X–H + H (X is the site's own atom), at the dangling bonds in a stack of nitrided SiO₂ on the polar faces of 4H-SiC"], "model": "The clean cell has 283 atoms and is 11.1 × 11.1 Å in the plane. It repeats 15 Å of 4H-SiC and 12 Å of amorphous SiO₂, with no vacuum. In the plane the 4H-SiC has r²SCAN's lattice constant (a = 3.078 Å). The film is one small, fully bonded network of about 2.3 g/cm³, which stands in for the glass. It has five N atoms near interface 1, but its band edges and permittivity are taken as the pure oxide's. Interface 1 has six Si–O and five Si–N bonds to the film, with one C adatom on three Si. Interface 2 has three C–Si and three C–O bonds to the film, with eight threefold N atoms in place of C. The cell is one of 48 networks that were annealed by switching bonds under a model of springs, with three H atoms on chosen sorts of site. The learned potential PET-MAD relaxed the lowest, and r²SCAN chose among eight for a low energy, a clean gap, a small field in the channel and a usual density. The cell was aged until 47 anneals and pushes with PET-MAD proposed nothing that r²SCAN put 0.01 eV lower. r²SCAN then relaxed its atoms and its period. A real interface has many local structures, and this is only one.", "method": "Plane-wave PAW DFT in our DFT code, with waves that fade out about a cutoff of 510 eV and end at 561, the one k-point (¼, ¼, ¼) and 0.01 eV of Gaussian smearing. A model of springs sketched routes for this step, with its possible partners and the sides from which they meet. PET-MAD and another learned potential followed those, and proposed 3 routes. The meta-GGA r²SCAN took a single point at each one's top, and relaxed the ends of the lowest 1, with all atoms free in a fixed lattice. It ran a climbing-image nudged elastic band of five inner images on 1 of them. The screened hybrid HSE06 then relaxed that route's ends and band again. The values in the double range-separated hybrid HISS and the long-range corrected hybrid LC-ωPBE are single points on HSE06's structures. The values in r²SCAN+rVV10 and the GGA RPBE are single points on r²SCAN's structures. The periodic images of each stage's fitted dipole are removed by this study's own model of layered dielectrics. Every functional's start, top and end were solved with a search for lower electronic states. This is one step at one site of one model, and another mechanism can be lower. The energies have no vibrations, tunnelling or temperature.", "known_errors": "Against 10 measured activation energies of H₂'s reaction with dangling bonds and of the H's loss, with zero-point terms, HSE06 was 0.35 eV off on average (16% of their size). That missed our marks, but beat predicting no change between like cases. The others' mean misses were: HISS 0.36 eV (17%), r²SCAN 0.39 eV (18%). At the Si and Ge of a channel, its barriers counted from H₂ in the gas were on average 0.33 eV too low (21%), and its energies to free an H atom 0.48 eV too high (18%). Some of the measured barriers count from H₂ dissolved in the oxide, which could move that first error by 0.1 eV (6%) either way. Those are all in Si, SiGe, SiC or SiO₂, and no other material's, passivant's or step's energy was checked. In 162 cases drawn at random, a wider search from another seed found a top over 0.1 eV lower in r²SCAN for 11, by up to 1.05 eV (65% of its barrier). In 124 cases, VASP's r²SCAN barrier on the same structures differed by 0.01 eV on average (0.9%). A site alone was relaxed once from the clean stack's structure, with no search for lower forms. ", "conventions": "The reaction energy is the end's less the start's. Each is this route's own local minimum, with the reactants or the products side by side, and their lowest form can lie well under it. Atoms keep their numbers in the clean stack, but for added ones and the site's own H, which follow those, and z runs across the layers. Each near atom is given in one periodic image, so a bond may cross the cell's edge. An IAO charge is an atom's charge in our DFT code's intrinsic atomic orbitals.", "bonds_in_HSE06": {"broken": ["H284–H285"], "formed": ["C181–H284"]}, "barrier_eV": {"HSE06": 0.32, "HISS": 0.4, "LC-ωPBE": 0.43, "r²SCAN": 0.33, "r²SCAN+rVV10": 0.34, "RPBE": 0.35}, "reverse_barrier_eV": {"HSE06": 0.42, "HISS": 0.53, "LC-ωPBE": 0.62, "r²SCAN": 0.29, "r²SCAN+rVV10": 0.31, "RPBE": 0.27}, "reaction_energy_eV": {"HSE06": -0.1, "HISS": -0.14, "LC-ωPBE": -0.19, "r²SCAN": 0.04, "r²SCAN+rVV10": 0.02, "RPBE": 0.09}, "eV over the neutral dangling bond alone and H₂ in the gas": {"start": {"HSE06": 0.05, "HISS": 0.03, "LC-ωPBE": 0.07, "r²SCAN": 0.0, "r²SCAN+rVV10": -0.1, "RPBE": 0.16}, "top": {"HSE06": 0.37, "HISS": 0.43, "LC-ωPBE": 0.5, "r²SCAN": 0.34, "r²SCAN+rVV10": 0.24, "RPBE": 0.51}, "end": {"HSE06": -0.06, "HISS": -0.1, "LC-ωPBE": -0.12, "r²SCAN": 0.04, "r²SCAN+rVV10": -0.07, "RPBE": 0.25}}, "eV over the neutral passivated site alone and a free H atom": {"start": {"HSE06": 0.15, "HISS": 0.17, "LC-ωPBE": 0.24, "r²SCAN": -0.11, "r²SCAN+rVV10": -0.17, "RPBE": 0.03}, "top": {"HSE06": 0.47, "HISS": 0.57, "LC-ωPBE": 0.67, "r²SCAN": 0.23, "r²SCAN+rVV10": 0.17, "RPBE": 0.38}, "end": {"HSE06": 0.04, "HISS": 0.03, "LC-ωPBE": 0.05, "r²SCAN": -0.07, "r²SCAN+rVV10": -0.15, "RPBE": 0.12}}, "reaction_energy_between_the_separated_parts_eV": {"HSE06": -0.1, "HISS": -0.14, "LC-ωPBE": -0.17, "r²SCAN": 0.11, "r²SCAN+rVV10": 0.08, "RPBE": 0.13}, "agreement_of_the_functionals": {"spread_of_the_barrier": "0.11 eV, or 34% of HSE06's barrier", "all_give_the_reaction_energy_one_sign": false}, "paths": {"HSE06": {"distance_along_it_angstrom": [0.0, 0.99, 2.27, 3.23, 3.89, 4.72, 5.38], "uncorrected_energy_eV": [0.0, 0.03, 0.11, 0.32, -0.01, -0.09, -0.11], "lengths_angstrom": {"C181–H284": [3.26, 2.78, 2.17, 1.4, 1.09, 1.09, 1.09], "H284–H285": [0.74, 0.74, 0.75, 0.89, 1.74, 2.23, 2.67]}}, "r²SCAN": {"distance_along_it_angstrom": [0.0, 1.16, 2.33, 3.38, 4.06, 4.92, 5.65], "uncorrected_energy_eV": [0.0, 0.04, 0.11, 0.33, 0.1, 0.06, 0.04], "lengths_angstrom": {"C181–H284": [3.3, 2.76, 2.22, 1.39, 1.1, 1.09, 1.09], "H284–H285": [0.74, 0.74, 0.74, 0.9, 1.74, 2.17, 2.76]}}}, "hydrogen's_vibrations_in_r²SCAN": {"moving_atoms_with_all_others_held": ["H284", "H285"], "harmonic_modes_per_cm": {"start": [126, 183, 187, 227, 298, 4419], "top": ["953i", 223, 377, 1011, 1055, 1754], "end": [93, 186, 236, 902, 945, 2977], "H₂ in the gas": [4437]}, "zero_point_energy_to_add_eV": {"barrier": {"H": -0.063, "D": -0.045}, "top_over_H₂_in_the_gas": {"H": 0.0, "D": 0.0}, "reverse_barrier": {"H": -0.057, "D": -0.04}, "reaction_energy": {"H": -0.006, "D": -0.004}}}, "rates": {"about": "Estimates as (kT/h) exp(−barrier/kT), with any zero-point term above, and with no entropy or tunnelling. They are for atoms that already lie as at that end, so the supply of a reactant isn't in them. A barrier under 0.15 eV has none, nor has a path with no top between its ends, or an end that is held or that lies over a dip. The isotope ratio is from the harmonic partition functions of the modes above. An error of 0.1 eV is a factor of 18 at 125 °C, and of 6 at 400 °C.", "forward at 125 °C": {"log10_per_second": {"HSE06": 9.7, "HISS": 8.7, "LC-ωPBE": 8.3, "r²SCAN": 9.5, "r²SCAN+rVV10": 9.4, "RPBE": 9.3}, "spread_in_decades": 1.4, "rate_over_that_with_D_for_every_moving_H": 3.5}, "forward at 400 °C": {"log10_per_second": {"HSE06": 11.2, "HISS": 10.6, "LC-ωPBE": 10.4, "r²SCAN": 11.1, "r²SCAN+rVV10": 11.1, "RPBE": 11.0}, "spread_in_decades": 0.8, "rate_over_that_with_D_for_every_moving_H": 2.6}, "reverse at 125 °C": {"log10_per_second": {"HSE06": 8.3, "HISS": 6.9, "LC-ωPBE": 5.8, "r²SCAN": 10.0, "r²SCAN+rVV10": 9.7, "RPBE": 10.2}, "spread_in_decades": 4.4, "rate_over_that_with_D_for_every_moving_H": 2.4}, "reverse at 400 °C": {"log10_per_second": {"HSE06": 10.4, "HISS": 9.6, "LC-ωPBE": 8.9, "r²SCAN": 11.4, "r²SCAN+rVV10": 11.3, "RPBE": 11.6}, "spread_in_decades": 2.7, "rate_over_that_with_D_for_every_moving_H": 1.9}}, "electrons_in_HSE06": {"gap of 4H-SiC, eV": 3.13, "start": {"iao_charges": {"H284": 0.01, "H285": -0.02, "C181": -0.7}, "hirshfeld_spins": {"C181": 0.68, "C152": 0.11}, "localised orbitals over the valence edge of 4H-SiC": [{"eV": 0.89, "spin": "up", "filling": 1.0, "largest_shares": {"C181": 0.5, "C152": 0.19}}, {"eV": 3.75, "spin": "down", "filling": 0.0, "largest_shares": {"C181": 0.23, "Si168": 0.06, "Si178": 0.05, "Si166": 0.05}}]}, "top": {"iao_charges": {"H284": 0.06, "H285": -0.02, "C181": -0.71}, "hirshfeld_spins": {"C181": 0.4, "H285": 0.3, "H284": 0.08, "C152": 0.07}, "localised orbitals over the valence edge of 4H-SiC": [{"eV": 1.23, "spin": "up", "filling": 1.0, "largest_shares": {"C181": 0.3, "H285": 0.26, "C152": 0.12, "H284": 0.1}}]}, "end": {"iao_charges": {"H284": 0.18, "H285": 0.0, "C181": -0.79}, "hirshfeld_spins": {"H285": 0.86}, "localised orbitals over the valence edge of 4H-SiC": [{"eV": -1.67, "spin": "up", "filling": 1.0, "largest_shares": {"H285": 0.36}}]}}, "ends_in_HSE06": {"start": [{"atom": "H284", "bonds_angstrom": {"H285": 0.743}}, {"atom": "H285", "bonds_angstrom": {"H284": 0.743}}, {"atom": "C181", "bonds_angstrom": {"Si166": 1.978, "Si178": 1.991, "Si168": 1.997}, "bond_angles_degrees": [85.4, 85.5, 85.6]}], "end": [{"atom": "H284", "bonds_angstrom": {"C181": 1.088}}, {"atom": "H285", "bonds_angstrom": {}}, {"atom": "C181", "bonds_angstrom": {"H284": 1.088, "Si166": 1.982, "Si178": 2.012, "Si168": 2.012}, "bond_angles_degrees": [82.8, 82.9, 83.1, 128.9, 130.1, 131.3]}]}, "near_atoms_in_HSE06_angstrom": {"start": {"H285": [-1.73, -0.06, 1.15], "H284": [-1.63, 0.08, 0.42], "C181": [0.14, 0.22, -2.31], "O264": [1.93, -1.13, 1.55], "O282": [-1.33, 2.34, -0.77], "O256": [-0.29, -2.48, 1.39], "O234": [0.56, 2.55, 1.17], "Si211": [0.02, 3.14, -0.26], "Si166": [-0.25, -1.28, -3.54], "Si178": [-0.99, 1.3, -3.54], "O268": [-3.31, -0.91, -1.87], "Si168": [1.64, 0.65, -3.56], "O266": [-3.8, -2.25, 0.34], "O240": [-2.77, 0.77, 3.46], "C152": [0.14, 0.23, -4.54], "C151": [0.99, -2.69, -3.94], "C159": [-1.97, -1.93, -4.1], "Si215": [-2.88, 2.4, 3.33], "C160": [-2.8, 0.95, -4.08], "C154": [3.1, -0.49, -4.06], "C153": [-0.73, 3.16, -3.99], "C155": [2.23, 2.41, -4.01], "O260": [-4.27, -1.39, 2.71], "Si212": [-3.78, -0.41, 3.92]}, "top, those over 0.1 Å from the start": {"H285": [0.0, 0.0, 0.0], "H284": [0.06, 0.09, -0.88]}, "end, those over 0.1 Å from the start": {"H285": [-1.69, -0.01, 0.8], "H284": [0.12, 0.17, -1.16]}}, "run_times": ["r²SCAN relaxation in our DFT code (283 atoms): 42 s on 16 vCPUs (AMD EPYC).", "r²SCAN single point with a search for lower states in our DFT code, 5 runs (282 to 284 atoms): 96 to 210 s each on 16 vCPUs (AMD EPYC, Intel Xeon).", "sketches of the reaction's routes from a model of springs: 4 s on 2 vCPUs (AMD EPYC).", "searches for saddles and their ends with a learned potential, and not DFT (284 atoms): 117 s on one shared H100.", "r²SCAN single point in our DFT code, 3 runs (284 atoms): 90 to 157 s each on 16 vCPUs (Intel Xeon).", "r²SCAN relaxation of a reaction's end in our DFT code, 3 runs (282 to 284 atoms): 98 to 138 s each on 16 vCPUs (AMD EPYC).", "search of the reaction's routes with the learned potential PET-MAD (284 atoms): 872 s on 16 vCPUs (Intel Xeon).", "r²SCAN elastic band in our DFT code (284 atoms): 1,958 s on 16 vCPUs (Intel Xeon).", "HSE06 relaxation in our DFT code (283 atoms): 272 s on 16 vCPUs (AMD EPYC).", "HSE06 single point with a search for lower states in our DFT code (283 atoms): 34 s on one H100.", "HSE06 relaxation of a reaction's end in our DFT code, 3 runs (282 to 284 atoms): 749 to 1,178 s each on 16 vCPUs (AMD EPYC, Intel Xeon).", "HSE06 elastic band in our DFT code (284 atoms): 5,318 s on 32 vCPUs (Intel Xeon).", "HSE06 single point with a search for lower states in our DFT code, 4 runs (282 to 284 atoms): 440 to 1,362 s each on 32 vCPUs (AMD EPYC, AMD EPYC 9755, Intel Xeon).", "HISS single point with a search for lower states in our DFT code, 4 runs (282 to 284 atoms): 677 to 1,337 s each on 32 vCPUs (AMD EPYC, AMD EPYC 9755, Intel Xeon).", "HISS single point with a search for lower states in our DFT code (283 atoms): 56 s on one H200.", "RPBE single point with a search for lower states in our DFT code, 5 runs (282 to 284 atoms): 106 to 130 s each on 16 vCPUs (AMD EPYC).", "r²SCAN+rVV10 single point with a search for lower states in our DFT code, 5 runs (282 to 284 atoms): 126 to 316 s each on 16 vCPUs (AMD EPYC, Intel Xeon).", "LC-ωPBE single point with a search for lower states in our DFT code, 4 runs (282 to 284 atoms): 2,014 to 3,900 s each on 32 vCPUs (AMD EPYC 9755, Intel Xeon).", "LC-ωPBE single point with a search for lower states in our DFT code (283 atoms): 79 s on one H200.", "r²SCAN displacements of hydrogen in our DFT code, 3 runs (284 atoms): 442 to 767 s each on 16 vCPUs (AMD EPYC, Intel Xeon)."]}